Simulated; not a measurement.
{"formula": "CrO2", "space_group": "P4_2/mnm", "property": "relaxed structure and ground state", "method": {"name": "PBEsol", "program": "VASP 6.6.1", "in_general": "The crystal is relaxed with density functional theory in VASP, a plane-wave PAW code, using PBEsol, a GGA functional, with spin. DFT starts from a learned potential's guess (PET-MAD or PET-OMat) where that lies near the starting structure, and from the starting structure too where the guess goes far. A few collinear magnetic orders are tried wherever a moment survives, and the relaxation keeps the starting symmetry unless such an order lowers it. All this is at 0 K, for perfectly ordered crystals, without zero-point energy, spin–orbit coupling, a Hubbard U or long-range dispersion forces. VASP gives the energies, forces and stresses, and our own optimiser moves the atoms and the cell, with the stress corrected for the finite cutoff.", "caveats": ["The ground state's runs didn't search the filling of the open d or f shell, so a state of lower energy, perhaps with a gap, may have been missed."]}, "structure": {"cell": {"a": 4.393, "c": 2.889}, "sites": [["Cr", "2a", 0, 0, 0], ["O", "4f", 0.3033, 0.3033, 0]], "relaxed_in": "PBEsol", "starting_structure": "a measured one from the Crystallography Open Database", "before_relaxation": {"space_group": "P4_2/mnm", "cell": {"a": 4.421, "c": 2.917}, "sites": [["Cr", "2a", 0, 0, 0], ["O", "4f", 0.301, 0.301, 0]]}}, "values": {"volume_Å3_per_atom": 9.29, "density_g_per_cm3": 5.0, "formation_energy_eV_per_atom": -1.979, "band_gap_eV": 0.0, "magnetic_order": "ferromagnetic", "net_spin_moment_μB_per_formula_unit": 2.0, "largest_atomic_spin_moment_μB": 1.7}, "measured": ["Measured at an unlisted temperature: a = 4.421 Å and c = 2.917 Å (Baur and Khan, Acta Crystallographica B, 1971; COD 9007540). The relaxed volume is 2.2% smaller. In the measured cell, the relaxed fractional coordinates put every atom within 0.02 Å of its measured place."], "notes_on_the_results": {"notes": ["Relaxed CrO₂: space group P4_2/mnm, 6 atoms in the primitive cell, 9.29 Å³ per atom, 5.00 g/cm³", "Neighbours: Cr has 6 O (2 at 1.88 and 4 at 1.89 Å) [CrO₆ octahedron, angles 80 to 100°]. O has 3 Cr (1 at 1.88 and 2 at 1.89 Å). The shortest Cr–Cr distance is 2.89 Å.", "Formation energy: −1.979 eV per atom, from bcc Cr (space group Im-3m) and O₂ molecules.", "Magnetism: ferromagnetic, with a net moment of 2.00 μB per formula unit (μ₀M = 0.836 T). The moments within atomic spheres, whose radii are about 0.4 of each atom's shortest bond and so grow with it, are Cr 1.70, O −0.05 μB.", "This is the lowest state found from 16 collinear starts. On the structure relaxed from parallel spins, rougher runs with fewer k-points give the states these energies in meV per Cr, by the share of Cr–Cr pairs that are opposed: parallel, 0; none at 2.89 Å, 1/4 at 3.43 Å and half at 4.39 Å, +24; none at 2.89 Å, half at 3.43 Å and half at 4.39 Å, +46; half at 2.89 Å, 1/4 at 3.43 Å and none at 4.39 Å, +54; all at 2.89 Å, half at 3.43 Å and half at 4.39 Å, +123. With each relaxed and with the full k-points, the best other state lies 23 meV per Cr higher. The best other state turns over less often than the simplest orders do, as with two layers up and two down, or unevenly, as with one spin in four. The lowest of those simplest orders lies at +90 meV per Cr with the full k-points. The list leaves out further states, from +105 up.", "Band gap (PBEsol): none, so it is a metal. Its electrons could fill whole bands, but these overlap the next by at least 1.24 eV. The density of states at the Fermi level, averaged over about 0.1 eV, is 0.24 per eV per atom. Its spin polarisation is 100%, in favour of the majority spin. It is a half-metal: the minority spin has a gap of 1.54 eV, with the Fermi level 1.03 eV above the gap's lower edge."]}, "run_times": {"this_calculation": ["VASP, PBEsol single point, 22 runs: from 16 s (6 atoms, 216 k-points, light settings) to 6.5 min (12 atoms, 420 k-points, spin-polarised) on 16 vCPUs, summing to 25 min.", "VASP, PBEsol single point, 5 runs (24 atoms, spin-polarised): from 77 s (72 k-points, light settings) to 8.3 min (256 k-points) on 32 vCPUs, summing to 19 min.", "The learned potential PET-OMat, finite-difference Hessian to precondition DFT's relaxation, 7 runs: from 10 s (12 atoms) to 14 s (24 atoms) on 4 vCPUs (AMD EPYC), summing to 87 s.", "VASP, PBEsol relaxation, 5 runs (spin-polarised): from 94 s (6 atoms, 320 k-points, 4 steps) to 13 min (12 atoms, 192 k-points, 6 steps) on 16 vCPUs, summing to 36 min.", "VASP, PBEsol relaxation, 2 runs (24 atoms, spin-polarised): 17 min (100 k-points, 6 steps) and 19 min (96 k-points, 4 steps) on 32 vCPUs (AMD EPYC).", "VASP, PBEsol single point with band energies (6 atoms, 1,024 k-points, bands at 237 k-points, spin-polarised): 66 s on 16 vCPUs (Intel Xeon).", "Together these used 46 vCPU-hours."]}}